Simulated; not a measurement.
{"property": "binding energies and charge levels of a defect pair", "host": "wurtzite GaN", "formula": "GaN", "space_group": "P6_3mc", "defect": "Be on a site of Ga next to a vacancy of N", "symbol": "Be_Ga–v_N", "method": "The defects' values and the gaps are calculated by DFT, and not measured. The main ones are the hybrid HSE06's, with r²SCAN's beside them where those were obtained. The program is the DFT code, a plane-wave PAW code, at 420 eV, with one mean-value k-point in each supercell. In every functional the cell is held at r²SCAN's lattice, and the host's sites and the distances between them are r²SCAN's. At each charge r²SCAN relaxed many starts in the small cell (sites, bonds made or broken, spins and random moves), and the best of those in the main cell. HSE06 then relaxed the best few at the charges that might be stable, with further starts where a carrier might settle on one atom. Charged cells have Kumagai and Oba's correction (Phys. Rev. B 89, 195205), by our own code, with the static permittivity. Band edges are the perfect crystal's in the same functional, a hybrid's from a coarse mesh plus r²SCAN's change to a fine one, and they aren't shifted to the measured gap. As a check of the size, r²SCAN's lowest structures were relaxed again in the large cell. There is no spin–orbit coupling, dispersion term or vibrational energy. Each run's spin is collinear and fixed. Open shells with no net spin were tried only on dangling bonds in a covalent crystal, or where some moments had turned over by themselves. Holes on separate anions were mostly tried only with parallel spins, so their net spin is undecided.", "known_error": "Against 60 measured levels of pairs, most of them in Si and none a deep one in an oxide, this method's HSE06 missed by 0.09 eV on average and by at most 0.42, so close levels or spins may be in the wrong order, and 14 of the 60 came out metastable or at or beyond a band's edge. Against 18 measured binding energies HSE06 missed by 0.21 eV on average and by at most 0.74, nearly always binding too strongly. Other functionals' values weren't checked against measurements. Levels in wide-gap oxides and nitrides are probably less sure, since they move with the share of exact exchange. The large cell moved about 95% of r²SCAN's levels and bindings by 0.09 eV or less, though it tends to move a layered host's further. Searching 61 defects again, with three times the random moves, found a lower state in HSE06 for 5 of them, by 0.2 to 0.5 eV, and at 7 of 183 stable charges.", "definitions": "The two parts are nearest neighbours of their kinds of site, and an interstitial lies beside its partner or on an atom beside it. A binding energy is the separate parts' energy less the pair's, so it's positive where they attract. At a fixed charge the parts share it in the cheapest way that their counted states allow, which may leave a hole (h⁺) or an electron (e⁻) to the crystal. At a given Fermi level each has its own stable charge, and electrons come and go at that level. A neutral defect is the lowest of its neutral state and its charged ones with their carriers given to the crystal, at the band's edge or self-trapped. Each charge has the lowest sites, shape and spin that were found for it, so a level may join states on unlike sites. Levels are thermodynamic. Stable charges, structures and unlabelled values are HSE06's. A level at or just beyond an edge is of a localised state, and may lie inside the real gap, above all where HSE06's is too narrow. Another functional's values are for the same charges, from its own valence band, and may lie outside its own gap. They're left out where no such state was obtained in it, or its lowest isn't counted. A state isn't counted if a carrier has over 30% of its weight spread on the far half of the atoms, so shallow, hydrogen-like levels are missing, and such a donor or acceptor shows as charged across the gap. Nor is one in which the host breaks down at an extreme charge, by joining its anions with more holes than the parts bring or by further atoms leaving their sites, though most that have a milder charge's shape do count, as do most pairs with v_O at +2. Such states weren't searched in full. A state's energy is its cell's less the perfect cell's, with its electrons exchanged at the valence band's top and no reservoir for its atoms. Its nearest atoms are in Å from its middle. An atom's moment is the spin in its share of the cell, which can be a neighbour's dangling bond's. A small v is a vacancy.", "notes_with_values_in_HSE06_unless_they_name_another_method": [], "band_gap_eV": {"HSE06": 3.2, "r2SCAN": 2.35}, "binding_energies": {"at_fixed_charge": [{"reaction": "Be_Ga(-1) + v_N(+3) → Be_Ga–v_N(+2)", "binding_eV": {"HSE06": 2.39, "r2SCAN": 2.31, "r2SCAN_in_the_large_cell": 2.26}}, {"reaction": "Be_Ga(-1) + v_N(+1) → Be_Ga–v_N(0)", "binding_eV": {"HSE06": 1.25, "r2SCAN": 1.21, "r2SCAN_in_the_large_cell": 1.22}}], "by_fermi_level_in_HSE06": [{"fermi_level": "the valence band's top", "reaction": "Be_Ga(0) + v_N(+3) + e⁻ → Be_Ga–v_N(+2)", "binding_eV": {"HSE06": 1.99}}, {"fermi_level": "mid-gap", "reaction": "Be_Ga(-1) + v_N(+1) → Be_Ga–v_N(0)", "binding_eV": {"HSE06": 1.25}}, {"fermi_level": "the conduction band's bottom", "reaction": "Be_Ga(-1) + v_N(0) → Be_Ga–v_N(0) + e⁻", "binding_eV": {"HSE06": 1.14}}], "between_neutral_defects_in_HSE06": {"binding_eV": {"HSE06": 3.93}, "with_their_carriers_in_the_crystal": []}, "further_apart_in_r2SCAN": {"charge": 2, "about": "Some pairings beyond nearest neighbours, on the nearest pair's kinds of site, each relaxed once at its spin, with no search. A negative energy means that it's bound more strongly.", "pairings": [{"sites_apart_Å": 3.23, "energy_above_the_nearest_pair_eV": {"r2SCAN": 1.07}}, {"sites_apart_Å": 3.73, "energy_above_the_nearest_pair_eV": {"r2SCAN": 1.13}}, {"sites_apart_Å": 3.74, "energy_above_the_nearest_pair_eV": {"r2SCAN": 1.19}}, {"sites_apart_Å": 4.54, "energy_above_the_nearest_pair_eV": {"r2SCAN": 1.15}}, {"sites_apart_Å": 4.54, "energy_above_the_nearest_pair_eV": {"r2SCAN": 1.21}}]}}, "stable_charges_in_HSE06": [2, 0], "charge_transition_levels": [{"transition": "(+2/0)", "above_valence_band_eV": {"HSE06": 1.0, "r2SCAN": 0.42, "r2SCAN_in_the_large_cell": 0.39}, "below_conduction_band_in_HSE06_eV": 2.2}], "levels_of_metastable_charges_between": [{"transition": "(+2/+1)", "above_valence_band_eV": {"HSE06": 1.11, "r2SCAN": 0.49}, "below_conduction_band_in_HSE06_eV": 2.08}, {"transition": "(+1/0)", "above_valence_band_eV": {"HSE06": 0.89, "r2SCAN": 0.35}, "below_conduction_band_in_HSE06_eV": 2.31}], "parts_alone": {"Be_Ga": {"stable_charges_in_HSE06": [0, -1], "charge_transition_levels": [{"transition": "(0/-1)", "above_valence_band_eV": {"HSE06": 0.41, "r2SCAN": -0.09}, "below_conduction_band_in_HSE06_eV": 2.79}]}, "v_N": {"stable_charges_in_HSE06": [3, 1, 0], "charge_transition_levels": [{"transition": "(+3/+1)", "above_valence_band_eV": {"HSE06": 0.43, "r2SCAN": -0.14, "r2SCAN_in_the_large_cell": -0.13}, "below_conduction_band_in_HSE06_eV": 2.77}, {"transition": "(+1/0)", "above_valence_band_eV": {"HSE06": 3.09, "r2SCAN": 2.42, "r2SCAN_in_the_large_cell": 2.42}, "below_conduction_band_in_HSE06_eV": 0.11}], "levels_of_metastable_charges_between": [{"transition": "(+3/+2)", "above_valence_band_eV": {"HSE06": 0.47, "r2SCAN": -0.13, "r2SCAN_in_the_large_cell": -0.11}, "below_conduction_band_in_HSE06_eV": 2.73}, {"transition": "(+2/+1)", "above_valence_band_eV": {"HSE06": 0.38, "r2SCAN": -0.15, "r2SCAN_in_the_large_cell": -0.14}, "below_conduction_band_in_HSE06_eV": 2.81}], "levels_at_or_just_beyond_an_edge_in_HSE06": [{"transition": "(0/-1)", "above_valence_band_eV": {"HSE06": 3.19, "r2SCAN": 2.61, "r2SCAN_in_the_large_cell": 2.61}, "below_conduction_band_in_HSE06_eV": 0.01}]}}, "states": [{"method": "HSE06", "charge": 2, "stable_for_fermi_levels_eV": [0.0, 1.0], "net_spin_μB": 0, "structure": "One Be lies 0.50 Å from a 4-fold site of Ga, with 3 N at 1.69 to 1.70 Å. A 4-fold site of N is empty, 2.45 Å from the Be.", "energy_eV": {"HSE06": 4074.293}, "of_which_Kumagai_Oba_correction_eV": 0.331, "nearest_atoms": ["Be 1.00 0.58 0.40", "N 2.08 -0.49 -0.34", "N 0.62 2.05 -0.34", "N 0.63 0.36 2.05", "Ga -2.93 0.54 0.37", "Ga -0.99 -2.81 0.37", "Ga -1.00 -0.58 -2.85"], "next_state_found": {"method": "HSE06", "higher_by_eV": {"HSE06": 0.12}, "net_spin_μB": 0, "structure": "One Be lies 0.52 Å from a 4-fold site of Ga, with 3 N at 1.70 Å. A 4-fold site of N is empty, 2.47 Å from the Be."}}, {"method": "HSE06", "charge": 1, "stable_for_fermi_levels_eV": null, "net_spin_μB": 1, "structure": "One Be lies 0.48 Å from a 4-fold site of Ga, with 3 N at 1.71 Å. A 4-fold site of N is empty, 2.44 Å from the Be. Its largest moments, in μB, are 0.19 on Ga, 0.19 on Ga and 0.19 on Ga.", "energy_eV": {"HSE06": 4075.406}, "of_which_Kumagai_Oba_correction_eV": 0.019}, {"method": "HSE06", "charge": 0, "stable_for_fermi_levels_eV": [1.0, 3.2], "net_spin_μB": 0, "structure": "One Be lies 0.47 Å from a 4-fold site of Ga, with 3 N at 1.71 Å. A 4-fold site of N is empty, 2.42 Å from the Be.", "energy_eV": {"HSE06": 4076.294}, "of_which_Kumagai_Oba_correction_eV": 0, "nearest_atoms": ["Be 0.00 0.00 -1.21", "N -1.47 -0.85 -1.38", "N 1.47 -0.85 -1.38", "N 0.00 1.70 -1.38", "Ga -1.51 -0.87 1.87", "Ga 1.51 -0.87 1.87", "Ga 0.00 1.75 1.87"], "next_state_found": {"method": "HSE06", "higher_by_eV": {"HSE06": 0.07}, "net_spin_μB": 0, "structure": "One Be lies 0.45 Å from a 4-fold site of Ga, with 3 N at 1.71 Å. A 4-fold site of N is empty, 2.40 Å from the Be."}}, {"method": "HSE06", "charge": -1, "stable_for_fermi_levels_eV": null, "net_spin_μB": 1, "structure": "One Be lies 0.45 Å from a 4-fold site of Ga, with 3 N at 1.71 to 1.72 Å. A 4-fold site of N is empty, 2.40 Å from the Be. Its largest moments, in μB, are 0.26 on Ga, 0.17 on Ga and 0.10 on Ga.", "energy_eV": {"HSE06": 4080.015}, "of_which_Kumagai_Oba_correction_eV": 0.29}], "search": {"charges_tried": [-2, -1, 0, 1, 2, 3, 4], "r2SCAN_relaxations_in_the_small_cell": 310, "r2SCAN_relaxations_in_the_main_cell": 33, "HSE06_relaxations": 8}, "host_crystal": {"lattice": "relaxed in r²SCAN", "primitive_cell_Å": ["3.1830 0.0000 0.0000", "-1.5915 2.7566 0.0000", "0.0000 0.0000 5.1833"], "atoms_Å": ["Ga 0.0000 1.8377 0.0001", "Ga 1.5915 0.9189 2.5917", "N 0.0000 1.8377 1.9530", "N 1.5915 0.9189 4.5447"], "static_permittivity_in_r2SCAN_xx_yy_zz": [9.6, 9.6, 10.6], "supercells": {"small": {"atoms": 72, "nearest_image_Å": 9.9}, "main": {"atoms": 156, "nearest_image_Å": 12.6, "matrix": [[3, -1, 1], [-2, -3, 2], [1, -2, -2]], "k_point": [0.23, 0.27, 0.25]}, "large": {"atoms": 312, "nearest_image_Å": 16.4}}}, "run_times": ["search of many r²SCAN relaxations, four at a time, in the small cell, 12 runs (71 to 72 atoms): 594 to 1,466 s each on 16 vCPUs (AMD EPYC).", "r²SCAN relaxation, in the main cell, 39 runs: 49 to 413 s each on 8 vCPUs (AMD EPYC).", "HSE06 band edges, in the primitive cell (4 atoms): 11 s on 32 vCPUs (AMD EPYC).", "r²SCAN band edges, in the primitive cell, 2 runs (4 atoms): 6 to 9 s each on 32 vCPUs (AMD EPYC).", "HSE06 relaxation, in the main cell, 9 runs: 6 to 11 s each on one H100.", "r²SCAN relaxation, in the large cell: 58 s on 32 vCPUs (AMD EPYC).", "r²SCAN relaxation, in the large cell, 2 runs: 6 s each on one H100."]}